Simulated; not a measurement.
{"formula": "Cu2ZnSiS4", "space_group": "Pmn2_1", "property": "a calculation that gave no result", "of": "the paramagnet's gap, local moments and mass enhancement, from its d electrons' repulsion", "method": {"name": "DFT+DMFT, starting from the crystal as relaxed in r²SCAN", "program": "Quantum ESPRESSO 7.5", "settings": {"double_counting": "fixed", "bands": "pbesol", "kelvin": 600, "anion_u": true}, "in_general": "Dynamical mean-field theory solves open d shells' density–density repulsion by quantum Monte Carlo, without magnetic order, spin–orbit coupling or correlations between atoms. It starts from DFT, with a fixed U lowering anions' p levels. U is from linear response (±0.5 eV), and J 70% of the atom's. Gaps are mostly within 1 eV of measurement (Fe₂O₃'s is nearly doubled), γ within about threefold. Some Mott insulators stay metallic. This calculation starts from PBEsol's bands. In our tests its gaps on r²SCAN's and PBEsol's bands differed by up to about 0.8 eV, either way. On r²SCAN's its γ was lower in 9 of 10 metals, typically by 15%, and so further below measurement in 8. On r²SCAN's bands over a third of the high-spin oxides of Mn, Fe and Co didn't settle, and so got no values. On PBEsol's, the fluoride MnF₂'s gap is 2 to 4 eV too narrow. Quantum ESPRESSO gives the bands and U. TRIQS gives the orbitals and lattice sums, and w2dynamics the Monte Carlo, which TRIQS repeats. Our own scripts run the loop, fit the self-energy, and derive gaps, masses and γ."}, "notes": ["Its times may leave out other runs that it had begun."], "structure": {"cell": {"a": 7.311, "b": 6.41, "c": 6.116}, "sites": [["Cu", "4b", 0.248, 0.1717, 0], ["Zn", "2a", 0, 0.3483, 0.4908], ["Si", "2a", 0, 0.6702, 0.9897], ["S", "2a", 0, 0.3553, 0.8738], ["S", "2a", 0, 0.6804, 0.3405], ["S", "4b", 0.2371, 0.8341, 0.8712]], "relaxed_in": "r²SCAN", "starting_structure": "a measured one from the Crystallography Open Database"}, "notes_on_the_results": {"notes": ["In PBEsol without spin, the d shell of Cu has under 0.25 states in the nearest 1.5 eV of the filled bands or of the empty ones. That is this method's cut-off, so it finds no open shell to correlate."]}, "run_times": {"this_calculation": ["Quantum ESPRESSO, PBEsol ground state with its orbital projections (16 atoms): 29 s on 16 vCPUs (AMD EPYC)."]}}